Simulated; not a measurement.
{"formula": "Tl4CaCd3F12", "space_group": "Im-3m", "property": "spin–orbit splittings at the band edges", "method": {"name": "r²SCAN with spin–orbit coupling", "program": "dft", "known_error": "In our tests on 11 semiconductors with no atom heavier than tellurium, r²SCAN's split-off energies were typically 5% under the measured ones (in Carrier and Wei, arXiv:cond-mat/0403409), while its gaps are usually too narrow, and its spin splittings have had only one test against measurement (Sakano et al., arXiv:1205.3005)."}, "notes": ["The bands, and so the gap, were made self-consistent with spin–orbit coupling, with no atom moved.", "The crystal has an inversion, which with time reversal keeps every level twofold, so no band's spins are split.", "The remaining notes are on the crystal's structure and ground state.", "Without spin–orbit coupling, the gap in r²SCAN of a halide of Tl or Pb is typically about 10% too narrow.", "With spin–orbit coupling a gap in r²SCAN is usually too narrow, so it needn't be nearer the real one than the gap without."], "values": {"r²SCAN_gap_without_the_coupling_eV": 4.18, "r²SCAN_gap_with_the_coupling_eV": 4.01, "valence_top_at": "Γ", "conduction_bottom_at": "H", "valence_spin_splitting_meV": 0, "valence_spin_splitting_coefficient_α_eV_Å": 0, "conduction_spin_splitting_meV": 0, "conduction_spin_splitting_coefficient_α_eV_Å": 0}, "structure": {"cell": {"a": 8.834}, "sites": [["Tl", "8c", 0.25, 0.25, 0.25], ["Ca", "2a", 0, 0, 0], ["Cd", "6b", 0, 0.5, 0.5], ["F", "12d", 0.25, 0, 0.5], ["F", "12e", 0.2506, 0, 0]], "relaxed_in": "r²SCAN", "starting_structure": "a calculated one from the Alexandria database"}, "ground_state": {"method": "r²SCAN", "program": "dft", "energy_above_hull_meV_per_atom": 17, "magnetic_order": "none"}, "notes_on_the_results": {"notes": ["Without the coupling, neither edge is a threefold level that lies clear of the other bands, so no split-off energy is given."]}, "run_times": {"this_property": ["r²SCAN+SOC single point with band energies (20 atoms, 3×3×3 k-mesh, with a search for the band edges over many further k-points): 22 s on 16 vCPUs (Intel Xeon)."]}}